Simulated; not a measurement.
{"formula": "Al4SiO8", "space_group": "C2/m", "property": "point defect", "of": {"defect": "Si vacancy"}, "method": {"name": "HSE06 supercell at one k-point, with the atoms held where r²SCAN left them after a search in PBEsol, and corrected for its size", "program": "VASP 6.6.1, with our DFT code for the band gap and the permittivities, and pydefect 0.10.1 for the correction", "known_error": "This sort of defect wasn't checked systematically, but donors' levels deeper than 0.1 eV were 0.3 eV from measured ones on average, and anion vacancies' 0.5 eV; it binds localised holes less deeply than our study in r²SCAN, by up to 2 eV in the widest gaps."}, "notes": ["Charges from +2 to −4 were calculated, in a supercell of 104 atoms whose images lie 10.7 Å apart. There, at one mean-value k-point, away from Γ, VASP relaxed 58 defect structures with PBEsol, and then, with r²SCAN, the best at each charge that the defect held. A relaxation stops, often at its first step in the second functional, once it is predicted to gain under 4 meV more in the first or 8 meV in the second, and that gain is counted. One that runs out of steps may have up to 50 meV left. The size correction (after Kumagai and Oba) uses a static permittivity of 7.1 to 10.0 by axis.", "VASP then ran HSE06 on six of the defect's structures and on the perfect cell, with the atoms held. Those are the states that were stable in r²SCAN or might become so, and the hybrid hasn't tested any other charge. The valence-band top is the perfect cell's highest level, moved by r²SCAN's step from its k-point to the true top, and the gap of 6.6 eV is HSE06's by our DFT code.", "The remaining notes are on the crystal's structure and ground state.", "The gap in r²SCAN is typically 20 to 30% too narrow, by our tests."], "caution": "Some of these results are doubtful; see the notes after them.", "values": {"stable_charges": null, "transition_levels": null}, "structure": {"cell": {"a": 11.779, "b": 2.854, "c": 9.036, "beta": 125.56}, "sites": [["Al", "4i", 0.2415, 0, 0.6399], ["Al", "4i", 0.4611, 0, 0.2804], ["Si", "2a", 0, 0, 0], ["O", "4i", 0.1116, 0, 0.6974], ["O", "4i", 0.1577, 0, 0.2116], ["O", "4i", 0.3558, 0, 0.5391], ["O", "4i", 0.4427, 0, 0.0728]], "relaxed_in": "r²SCAN", "starting_structure": "a calculated one from the Open Quantum Materials Database"}, "ground_state": {"method": "r²SCAN", "program": "our DFT code", "energy_above_hull_meV_per_atom": 61, "magnetic_order": "none"}, "notes_on_the_results": {"notes": ["Its levels in HSE06 aren't settled, since not every run finished soundly.", "Counting from the valence-band top, the study from r²SCAN's energies, in the same gap, has (+1/0) at 1.40 eV; (0/−1) at 1.97 eV; (−1/−2) at 2.13 eV; (−2/−3) unsettled at 2.53 eV; (−3/−4) at 4.34 eV. That study's energy at a charge of −3 isn't plain r²SCAN's, whose self-interaction tends to spread a carrier. The trapped hole's energy is taken from its orbital, as calculated in the same structure without that carrier.", "These further numbers aren't settled. By HSE06's own states, at +1, 0, −2, −3 and −4, (+1/0) lies 1.27 eV above the valence-band top, (0/−2) lies 2.08 eV above the valence-band top, (−2/−3) lies 3.06 eV above the valence-band top and (−3/−4) lies 3.21 eV below the conduction-band bottom."]}, "run_times": {"this_property": ["Our DFT code, r²SCAN single point (13 atoms, 80 k-points): 5 s on 4 vCPUs (Intel Xeon 6975P-C).", "Our DFT code, HSE06 single point with band energies (13 atoms, 48 k-points, bands at 1 k-point): 3.9 min on 16 vCPUs (AMD EPYC).", "Our DFT code, r²SCAN single point with band energies (13 atoms, 144 k-points, bands at 4 k-points): 7 s on 4 vCPUs (AMD EPYC).", "Our DFT code, r²SCAN DFPT Γ-point phonons, permittivity and Born charges with their ground state (13 atoms, 80 k-points, further k-points of its own for the field's response): 16 s on 16 vCPUs (AMD EPYC).", "pydefect, finite-size charge corrections, 65 runs: 2 to 4 s each on 4 vCPUs, summing to 2.8 min.", "Its runs, timed or not, include those on the perfect crystal, and the semilocal search for the defect's structures."]}}